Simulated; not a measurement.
{"formula": "ScPtP", "space_group": "Pnma", "property": "Seebeck coefficient against doping and temperature", "of": {"carriers": "holes"}, "method": {"name": "Boltzmann equation at a constant relaxation time, on HSE06's bands with spin–orbit coupling, as our own script fitted them to its levels and r²SCAN's", "program": "The DFT code and BoltzTraP2 26.3.1", "known_error": "In our tests on five undoped semimetals at 300 K, it had the wrong sign in two, and missed the measured coefficients by 8 to 79 μV/K, while it gave another, Fe₂VAl, a false gap of about 1 eV. In later tests with the DFT code on ScAs and WSi₂, whose bands overlap by over 1 eV, it had the right signs, and missed their small coefficients by up to 7 μV/K. Our only test on a doped crystal whose bands overlap by over 0.1 eV in r²SCAN was Cu₃SbSe₄, which is really a semiconductor, and there it missed measured coefficients by up to 370 μV/K."}, "notes": ["BoltzTraP2 interpolated the bands from 644 k-points that symmetry leaves distinct, and misses further points near the edges by about 3 meV.", "Each mass is that of one parabolic band with as many holes and the same conductivity or Seebeck coefficient. Those are of the holes alone, and count the undoped crystal's own among them.", "The values without an axis are for grains of all orientations side by side.", "While one sign of carrier conducts, the coefficient depends on how the relaxation time changes with energy, and not on its length. The second set of values has scattering in proportion to the density of states, which in doped crystals missed measurements by more, nearly always falling short, and sometimes had the wrong sign. Among undoped semimetals it had the measured sign in CoSi, NbP, NbAs, TaAs and ScAs, but on r²SCAN's bands not in Fe₂VAl.", "Doping only moves the Fermi level in the static crystal's bands, which is crude at 10²¹ per cm³. Phonon drag and polarons are left out, and whether the crystal can be so doped or so heated isn't calculated."], "caution": "Some of these results are doubtful; see the notes after them.", "values": {"net_doping_per_cm3": [1e+18, 1e+19, 1e+20, 1e+21], "seebeck_coefficient_microvolt_per_K": {"300 K": [-7, -7, -1, 16], "600 K": [-16, -14, -3, 35], "900 K": [-22, -21, -8, 49]}, "seebeck_coefficient_with_scattering_by_density_of_states_microvolt_per_K": {"300 K": [-15, -15, -8, -15], "600 K": [-23, -23, -17, -20], "900 K": [-29, -28, -26, -23]}, "seebeck_coefficient_by_axis_microvolt_per_K": {"a": {"300 K": [-23, -23, -19, 16], "600 K": [-45, -45, -38, 31], "900 K": [-56, -55, -50, 43]}, "b": {"300 K": [2, 3, 11, 10], "600 K": [-2, 0, 15, 28], "900 K": [-8, -7, 8, 46]}, "c": {"300 K": [-3, -2, 0, 26], "600 K": [-4, -3, 6, 47], "900 K": [-6, -5, 8, 58]}}, "conductivity_over_relaxation_time_1e18_per_ohm_m_s": {"300 K": [25, 25, 24, 43], "600 K": [27, 27, 26, 42], "900 K": [31, 31, 30, 41]}, "conductivity_over_relaxation_time_by_axis_1e18_per_ohm_m_s": {"a": {"300 K": [23, 23, 21, 20], "600 K": [25, 25, 22, 21], "900 K": [28, 27, 25, 23]}, "b": {"300 K": [31, 31, 32, 69], "600 K": [34, 34, 35, 66], "900 K": [40, 40, 40, 63]}, "c": {"300 K": [21, 21, 21, 40], "600 K": [22, 22, 22, 40], "900 K": [24, 24, 24, 39]}}, "undoped_seebeck_coefficient_microvolt_per_K": {"300 K": -7, "600 K": -16, "900 K": -22}, "undoped_seebeck_coefficient_with_scattering_by_density_of_states_microvolt_per_K": {"300 K": -15, "600 K": -23, "900 K": -29}, "undoped_seebeck_coefficient_by_axis_microvolt_per_K": {"a": {"300 K": -23, "600 K": -45, "900 K": -56}, "b": {"300 K": 2, "600 K": -2, "900 K": -8}, "c": {"300 K": -3, "600 K": -4, "900 K": -6}}, "undoped_conductivity_over_relaxation_time_1e18_per_ohm_m_s": {"300 K": 25, "600 K": 27, "900 K": 31}, "undoped_conductivity_over_relaxation_time_by_axis_1e18_per_ohm_m_s": {"a": {"300 K": 23, "600 K": 25, "900 K": 28}, "b": {"300 K": 31, "600 K": 34, "900 K": 40}, "c": {"300 K": 21, "600 K": 22, "900 K": 24}}, "undoped_carriers_of_each_sign_per_cm3": {"300 K": 1.1e+20, "600 K": 1.4e+20, "900 K": 1.8e+20}, "fermi_level_below_the_valence_band_top_eV": {"300 K": [0.21, 0.21, 0.24, 0.5], "600 K": [0.2, 0.21, 0.24, 0.49], "900 K": [0.2, 0.2, 0.23, 0.47]}, "conductivity_mass_in_electron_masses": {"300 K": [0.28, 0.28, 0.31, 0.65], "600 K": [0.32, 0.33, 0.35, 0.67], "900 K": [0.39, 0.39, 0.42, 0.71]}, "seebeck_mass_in_electron_masses": {"300 K": [0.51, 0.52, 0.55, 0.54], "600 K": [0.52, 0.52, 0.54, 0.63], "900 K": [0.55, 0.55, 0.57, 0.71]}, "highest_power_factor_over_relaxation_time_1e10_W_per_m_K2_s": {"300 K": 1.6, "600 K": 5.1, "900 K": 9.9}, "doping_at_that_power_factor_per_cm3": {"300 K": 5e+20, "600 K": 1e+21, "900 K": 1e+21}, "seebeck_coefficient_at_that_power_factor_microvolt_per_K": {"300 K": 22, "600 K": 35, "900 K": 49}, "overlap_of_these_bands_eV": 0.33}, "structure": {"cell": {"a": 6.677, "b": 3.829, "c": 7.411}, "sites": [["Sc", "4c", 0.0319, 0.25, 0.1818], ["Pt", "4c", 0.1557, 0.25, 0.5595], ["P", "4c", 0.2424, 0.25, 0.8742]], "relaxed_in": "r²SCAN", "starting_structure": "a calculated one from the Materials Project"}, "ground_state": {"method": "r²SCAN", "program": "dft", "energy_above_hull_meV_per_atom": 0, "magnetic_order": "none"}, "notes_on_the_results": {"notes": ["The bands are r²SCAN's, corrected by a fit to HSE06's own levels at 66 k-points. Near the edges the fit misses a point that is left out of it by about 17 meV, on average.", "The bands have an overlap of 0.33 eV, against an overlap of 0.27 eV in r²SCAN with spin–orbit coupling. A narrow gap or an overlap can change much with the method, and these results with it.", "Within 0.3 eV of their top, the valence bands have maxima at a point near k = (0, 0, 0.19) (2 valleys) and at a point near k = (0.4, 0, 0) (2 valleys, 0.15 eV lower). Here k is in the reciprocal axes of the conventional cell. Valleys with a barrier of under 15 meV between them count as one.", "If the real crystal has a gap, even HSE06 may leave it too narrow or closed, since the structure was relaxed without one, which can move the bonds that set it.", "The undoped crystal's own electrons and holes change the coefficient by 10 μV/K or more up to 10²⁰ per cm³ at 300 K, up to 10²⁰ at 600 K and up to 10²¹ at 900 K, and the second set's often at heavier doping and lower temperature too. Those values, of which some even have their sign reversed, hang on the overlap, and on giving electrons and holes the same relaxation time.", "The undoped values hang on the overlap, and the coefficient above all on the assumption that electrons and holes have the same relaxation time.", "The highest power factor is sought among the dopings of 10¹⁷ to 10²¹ per cm³ that give the coefficient the carriers' own sign, and leave the Fermi level within 0.5 eV of the overlap. At 600 and 900 K it is still rising at one of those limits. At 300, 600 and 900 K its coefficient is under 100 μV/K in size, so the carriers' own conduction of heat would leave a poor thermoelectric."]}, "run_times": {"this_property": ["r²SCAN+SOC single point with band energies, 12 runs (12 atoms, 270 k-points): from 22 s (bands at 12 k-points) to 46 s (bands at 85 k-points) on 16 vCPUs (AMD EPYC), summing to 7.0 min.", "Gaussian-process model of a hybrid's correction to the bands, 5 runs: 2 s each on 4 vCPUs (Intel Xeon), summing to 10 s.", "HSE06+SOC single point with band energies, 8 runs (12 atoms, 45 k-points, light settings): from 4.2 min (bands at 6 k-points) to 16 min (bands at 9 k-points) on 16 vCPUs (AMD EPYC), summing to 56 min.", "BoltzTraP2, band interpolation and Boltzmann transport (12 atoms, 9 bands, 644 irreducible k-points): 19 s on 4 vCPUs (Intel Xeon).", "BoltzTraP2, band interpolation and search for valleys (12 atoms, 9 bands, 644 irreducible k-points): 17 s on 4 vCPUs (Intel Xeon).", "Together these used 17 vCPU-hours."]}}